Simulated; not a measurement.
{"formula": "Ca2(SO4)2·H2O", "space_group": "P3_1", "property": "band gap", "method": {"name": "HSE06, without phonons or spin–orbit coupling, but for the values that name the coupling", "program": "dft"}, "caution": "The crystal's structure or ground state is in some doubt; see the notes after the results.", "structure": {"cell": {"a": 6.941, "c": 12.917}, "sites": [["Ca", "3a", 0.0223, 0.5158, 0], ["Ca", "3a", 0.0097, 0.434, 0.5175], ["H", "3a", 0.0599, 0.9915, 0.8584], ["H", "3a", -0.0545, 0.8312, 0.2227], ["S", "3a", 0.0117, 0.4687, 0.76], ["S", "3a", 0.4817, 0.034, 0.9235], ["O", "3a", 0.0288, 0.098, 0.534], ["O", "3a", 0.0957, 0.4082, 0.3373], ["O", "3a", 0.1481, 0.642, 0.683], ["O", "3a", 0.1223, 0.6066, 0.179], ["O", "3a", 0.1508, 0.418, 0.8288], ["O", "3a", 0.4205, 0.1819, 0.8688], ["O", "3a", 0.4179, 0.1461, 0.3664], ["O", "3a", 0.4558, 0.2987, 0.6407], ["O", "3a", 0.4532, 0.3462, 0.1615]], "relaxed_in": "r²SCAN", "starting_structure": "a calculated one from the Materials Project"}, "values": {"band_gap_eV": 7.65, "gap_type": "direct", "valence_top_at": "Γ", "conduction_bottom_at": "Γ", "least_direct_gap_eV": 7.65, "band_gap_with_spin_orbit_eV": 7.65}, "ground_state": {"method": "r²SCAN", "program": "dft", "energy_above_hull_meV_per_atom": 25, "band_gap_eV": 6.45, "magnetic_order": "none"}, "notes_on_the_results": {"notes": ["Spin–orbit coupling doesn't change the gap in r²SCAN on this structure, and so is taken not to change HSE06's.", "The remaining notes are on the crystal's structure and ground state.", "Started from a learned potential's guess instead, DFT relaxes the crystal into another form, with space group P3_1 and 11.64 Å³ per atom, which is 9 meV per atom lower.", "Another structure of this formula, a measured one (COD 9012209) in space group C2, lies 16 meV per atom below the crystal."], "on_the_method": {"known_error": "In our tests on 19 crystals other than halides to which it gave over 6 eV, HSE06 missed the measured gap, mostly an edge of absorption, by 0.65 eV on average, and was usually too narrow."}}, "run_times": {"this_property": ["HSE06 single point with band energies (45 atoms, 12 k-points, bands at 3 k-points): 56 s on 16 vCPUs (AMD EPYC).", "r²SCAN+SOC single point with band energies (45 atoms, 32 k-points, with a search for the band edges over many further k-points): 2.3 min on 16 vCPUs (AMD EPYC).", "Together these used 52 vCPU-minutes.", "Of these, the runs added for a study of the band edges with spin–orbit coupling (methods run: r²SCAN+SOC) used 37 vCPU-minutes.", "A calculation may also rest on runs that weren't added for it."]}}